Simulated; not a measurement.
{"formula": "CeRu4As12", "space_group": "Im-3", "property": "phonon spectrum", "method": {"name": "harmonic phonons by finite displacements in r²SCAN", "program": "The DFT code for the forces and phonopy 4.13 for the interpolation, with our own scripts for the force constants and sums", "known_error": "In our tests on crystals that r²SCAN makes magnetic metals, the highest optical frequency at Γ, without any longitudinal shift, was typically 4% from the measured one and at worst 19% (12 crystals), but it gave a stable ferromagnet (hcp Co) a large imaginary mode in two programs."}, "notes": ["The force constants are from frozen waves at 3 distinct wavevectors, on a superlattice that is at least 14 Å across.", "The electrons are smeared by 0.15 eV, which weakens any anomaly that comes from the Fermi surface.", "The sums over the modes are given whether or not the crystal survives to each temperature, and leave out anharmonicity, thermal expansion, the electrons' part and the spins' part.", "The k-points can move a metal's low modes far: in our tests a denser mesh raised one by half in one metal, and made a large imaginary one real in another.", "The spectrum is that of this magnetic state, and weak moments that the real metal lacks could hide an instability.", "An instability that the Fermi surface causes between the calculated wavevectors could be missed, as could a weak one to a uniform strain.", "The Debye temperature is that of a Debye spectrum with the same mean frequency, and can lie far from the usual one, which rests on the sound waves.", "The dispersion's lines are in the reciprocal axes of the conventional cell, and run from Γ up to the wave that doubles the primitive cell. A point with * is interpolated, which is least sure for the lowest branches, and can make a real mode imaginary.", "The remaining notes are on the crystal's structure and ground state.", "r²SCAN leaves the 4f electron of trivalent Ce at the Fermi level, which can make an insulator a metal. A partly filled 4f shell has several states in r²SCAN, and a calculation can end in one that is up to 0.1 eV per atom above the lowest.", "r²SCAN can give a metal moments that are too large, or that the real one lacks, and can choose the wrong order."], "caution": "Some of these results are doubtful; see the notes after them.", "structure": {"cell": {"a": 8.529}, "sites": [["Ce", "2a", 0, 0, 0], ["Ru", "8c", 0.25, 0.25, 0.25], ["As", "24g", 0, 0.1493, 0.3489]], "relaxed_in": "r²SCAN", "starting_structure": "a calculated one from the Materials Project"}, "values": {"has_imaginary_modes": false, "highest_frequency_cm-1": 293, "optical_frequencies_at_gamma_cm-1": [63, 63, 63, 125, 125, 125, 132, 136, 136, 136, 157, 157, 157, 169, 169, 170, 170, 170, 194, 194, 198, 198, 198, 204, 204, 204, 212, 221, 221, 221, 232, 237, 237, 242, 242, 242, 247, 247, 247, 247, 261, 261, 261, 265, 265, 265, 265, 265], "frequencies_at_zone_boundary_cm-1": {"N": [55, 67, 74, 87, 88, 95, 102, 116, 123, 131, 134, 139, 141, 143, 148, 156, 158, 164, 166, 170, 176, 181, 181, 199, 200, 200, 202, 205, 210, 215, 218, 220, 220, 226, 230, 238, 239, 243, 246, 247, 248, 248, 255, 255, 257, 257, 263, 271, 273, 275, 277], "H": [62, 62, 62, 93, 93, 93, 115, 115, 115, 131, 131, 131, 140, 140, 140, 161, 161, 161, 179, 179, 179, 182, 182, 184, 208, 208, 208, 209, 209, 217, 224, 224, 224, 225, 225, 225, 233, 233, 237, 237, 237, 253, 253, 253, 255, 266, 266, 266, 271, 271, 293]}, "dispersion_cm-1": {"(ζ, 0, 0)": {"ζ = 0": [0, 0, 0, 63, 63, 63, 125, 125, 125, 132, 136, 136, 136, 157, 157, 157, 169, 169, 170, 170, 170, 194, 194, 198, 198, 198, 204, 204, 204, 212, 221, 221, 221, 232, 237, 237, 242, 242, 242, 247, 247, 247, 247, 261, 261, 261, 265, 265, 265, 265, 265], "ζ = 1/2*": [52, 55, 70, 73, 73, 107, 110, 113, 120, 126, 131, 134, 141, 151, 151, 155, 159, 163, 167, 173, 173, 184, 189, 195, 200, 201, 205, 209, 209, 214, 220, 223, 225, 227, 228, 233, 238, 239, 242, 243, 245, 252, 253, 257, 258, 262, 263, 264, 270, 272, 281], "ζ = 1": [62, 62, 62, 93, 93, 93, 115, 115, 115, 131, 131, 131, 140, 140, 140, 161, 161, 161, 179, 179, 179, 182, 182, 184, 208, 208, 208, 209, 209, 217, 224, 224, 224, 225, 225, 225, 233, 233, 237, 237, 237, 253, 253, 253, 255, 266, 266, 266, 271, 271, 293]}, "(ζ, ζ, 0)": {"ζ = 0": [0, 0, 0, 63, 63, 63, 125, 125, 125, 132, 136, 136, 136, 157, 157, 157, 169, 169, 170, 170, 170, 194, 194, 198, 198, 198, 204, 204, 204, 212, 221, 221, 221, 232, 237, 237, 242, 242, 242, 247, 247, 247, 247, 261, 261, 261, 265, 265, 265, 265, 265], "ζ = 1/4*": [43, 47, 64, 65, 71, 84, 116, 119, 122, 124, 134, 137, 143, 149, 153, 159, 159, 160, 167, 179, 186, 187, 188, 192, 197, 198, 203, 204, 206, 211, 221, 224, 227, 228, 231, 237, 241, 242, 245, 246, 247, 250, 252, 254, 254, 261, 264, 267, 268, 272, 273], "ζ = 1/2": [55, 67, 74, 87, 88, 95, 102, 116, 123, 131, 134, 139, 141, 143, 148, 156, 158, 164, 166, 170, 176, 181, 181, 199, 200, 200, 202, 205, 210, 215, 218, 220, 220, 226, 230, 238, 239, 243, 246, 247, 248, 248, 255, 255, 257, 257, 263, 271, 273, 275, 277]}, "(ζ, ζ, ζ)": {"ζ = 0": [0, 0, 0, 63, 63, 63, 125, 125, 125, 132, 136, 136, 136, 157, 157, 157, 169, 169, 170, 170, 170, 194, 194, 198, 198, 198, 204, 204, 204, 212, 221, 221, 221, 232, 237, 237, 242, 242, 242, 247, 247, 247, 247, 261, 261, 261, 265, 265, 265, 265, 265], "ζ = 1/2*": [68, 68, 68, 96, 96, 108, 108, 108, 124, 124, 124, 140, 140, 140, 148, 156, 169, 169, 169, 176, 176, 176, 180, 180, 196, 196, 196, 211, 211, 211, 218, 218, 218, 228, 228, 242, 245, 245, 245, 250, 250, 250, 257, 257, 257, 259, 259, 266, 276, 276, 276], "ζ = 1": [62, 62, 62, 93, 93, 93, 115, 115, 115, 131, 131, 131, 140, 140, 140, 161, 161, 161, 179, 179, 179, 182, 182, 184, 208, 208, 208, 209, 209, 217, 224, 224, 224, 225, 225, 225, 233, 233, 237, 237, 237, 253, 253, 253, 255, 266, 266, 266, 271, 271, 293]}}, "density_of_states": {"bin_width_cm-1": 20, "percent_of_modes": [0, 0, 2, 5, 3, 5, 8, 8, 9, 8, 12, 11, 17, 10, 1]}, "mean_frequency_cm-1": 188, "mean_frequency_by_element_cm-1": {"Ce": 72, "Ru": 205, "As": 193}, "debye_temperature_of_the_mean_frequency_K": 362, "widest_gap_cm-1": 0, "zero_point_energy_meV_per_atom": 35.1, "vibrational_free_energy_meV_per_atom": {"50 K": 35, "100 K": 32, "200 K": 16, "298 K": -10, "600 K": -133, "1000 K": -355}, "vibrational_entropy_J_per_K_mol_atoms": {"50 K": 2.2, "100 K": 8.6, "200 K": 21.2, "298 K": 30.1, "600 K": 46.8, "1000 K": 59.4}, "isochoric_heat_capacity_J_per_K_mol_atoms": {"50 K": 5.1, "100 K": 14.1, "200 K": 21.2, "298 K": 23.1, "600 K": 24.5, "1000 K": 24.8}, "isochoric_specific_heat_at_298_K_J_per_g_K": 0.273, "mean_on_site_force_constant_N_per_m": {"Ce": 50, "Ru": 272, "As": 177}, "rms_displacement_along_one_axis_at_298_K_Å": {"Ce": 0.11, "Ru": 0.054, "As": 0.064}, "rms_displacement_along_one_axis_at_0_K_Å": {"Ce": 0.043, "Ru": 0.031, "As": 0.036}}, "ground_state": {"method": "r²SCAN", "program": "dft", "energy_above_hull_meV_per_atom": 0, "magnetic_order": "antiferromagnetic"}, "notes_on_the_results": {"notes": ["The zone's boundary is listed only where a wave doubles the cell. The softest mode there has 85% of its kinetic energy on Ce and 14% on As, and moves the atoms mostly across the wavevector. Ce moves furthest.", "The spectrum has no gap wider than 6 cm⁻¹.", "It's calculated as a metal, without LO–TO splitting, so if the real crystal has a gap, the top of each band of modes may be too low.", "The forces are those of its calculated antiferromagnetic order at 0 K.", "The remaining notes are on the crystal's structure and ground state.", "The ground state's bands, in r²SCAN, touch or overlap only slightly, and that functional can close a real gap."]}, "run_times": {"this_property": ["r²SCAN single point, 3 runs (34 atoms, 108 k-points, spin-polarised): 2.4 to 18 min each on 16 vCPUs (AMD EPYC), summing to 38 min.", "r²SCAN single point, 22 runs (spin-polarised): from 15 min (34 atoms, 108 k-points) to 74 min (68 atoms, 54 k-points) on 32 vCPUs, summing to 13 h.", "r²SCAN single point, with its SCF unconverged, 7 runs (68 atoms, 54 k-points, spin-polarised): 48 to 65 min each on 32 vCPUs (AMD EPYC), summing to 6.6 h.", "phonopy, phonon spectrum and thermal properties from given force constants (17 atoms): 2 s on 4 vCPUs (AMD EPYC).", "phonopy, phonon density of states from given force constants (17 atoms): 2 s on 4 vCPUs (AMD EPYC).", "phonopy, phonon dispersion from given force constants (17 atoms): 1 s on 4 vCPUs (AMD EPYC).", "Together these used 635 vCPU-hours."]}}